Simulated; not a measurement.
{"formula": "ScNi6Si6", "space_group": "P6/mmm", "property": "electric field gradients and quadrupole couplings", "method": {"name": "r²SCAN", "program": "our DFT code", "known_error": "In our tests on 74 crystals, 83 quadrupole couplings of various elements lay typically 10% from the measured ones, and within 25% four times in five, though small ones can be far off."}, "notes": ["The gradients are for atoms at rest. Vzz is the tensor's principal value of largest size. A coupling is the size of eQVzz/h, for the isotope's tabulated quadrupole moment Q (Stone, IAEA, INDC(NDS)-0833, 2021). A site's number counts its element's sites in the structure's order.", "The gradient at Ni is less sure than the known error says. In our repeats of gradients over 0.3 × 10²¹ V/m² that passed our other checks, our DFT code's and VASP's sizes differed by over a quarter at 17 of 48 sites of Ni and 12 of 44 of Ir, against 4% of all others."], "caution": "Some of these results are doubtful; see the notes after them.", "values": {"sites": {"Sc": {"Vzz_1e21_V_per_m2": -2.21, "asymmetry": 0.0, "Vzz_axis": "along c (towards a neighbouring Si)", "isotope": "45Sc", "quadrupole_coupling_size_MHz": 11.7, "highest_NQR_line_MHz": 2.52}, "Ni": {"Vzz_1e21_V_per_m2": -2.43, "asymmetry": 0.39, "isotope": "61Ni", "quadrupole_coupling_size_MHz": 9.53, "highest_NQR_line_MHz": 4.89}, "Si1": {"Vzz_1e21_V_per_m2": -4.28, "asymmetry": 0.0}, "Si2": {"Vzz_1e21_V_per_m2": -5.61, "asymmetry": 0.0}, "Si3": {"Vzz_1e21_V_per_m2": -5.55, "asymmetry": 0.0}}}, "structure": {"cell": {"a": 4.896, "c": 7.539}, "sites": [["Sc", "1a", 0, 0, 0], ["Ni", "6i", 0.5, 0, 0.2501], ["Si", "2c", "1/3", "2/3", 0], ["Si", "2d", "1/3", "2/3", 0.5], ["Si", "2e", 0, 0, 0.3453]], "relaxed_in": "r²SCAN", "starting_structure": "a guess, made by putting other elements into a structure that a learned potential had relaxed, and scaling its cell"}, "ground_state": {"method": "r²SCAN", "program": "our DFT code", "energy_above_hull_meV_per_atom": 56, "magnetic_order": "none"}, "notes_on_the_results": {"notes": ["At Ni, Si1, Si2 and Si3, a coarser mesh of k-points may change the gradient by up to a quarter, or by 0.04 × 10²¹ V/m² where it is small."]}, "run_times": {"this_property": ["Our DFT code, r²SCAN single point with electric field gradients (13 atoms, 1,521 k-points): 9 s on 16 vCPUs (AMD EPYC).", "Our DFT code, r²SCAN single point with electric field gradients (13 atoms, 700 k-points): 18 s on 4 vCPUs (AMD EPYC).", "Together these used 3.6 vCPU-minutes."]}}